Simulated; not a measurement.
{"formula": "Ta5Mn4Fe", "space_group": "P4/mmm", "property": "relaxed structure and formation energy", "method": {"name": "r²SCAN", "program": "our DFT code", "known_error": "On magnetic metals in our tests, it missed measured formation enthalpies by 0.08 eV per atom and volumes by 2% on average. Its competing phases and elements may have used any of our builds. Put on one zero, their energies agreed within 0.13 meV per atom in nine of ten, but about one magnetic run in fifty ended in another state."}, "notes": ["A learned potential took the relaxation's first steps, and DFT finished it. No distortion of lower symmetry was looked for, except any that an order of spins or orbitals brings, so the crystal may be unstable against one.", "The values with spin–orbit coupling rest on a further run, with no atom moved and the spins started along c. All the others leave it out. In our tests on six compounds, our DFT code and VASP differed by 0.01 eV per atom on average in the coupling's effect on the formation energy.", "The hull is built from a list of measured and predicted phases of these elements, in the same method. Most of those were relaxed by a learned potential and then loosely by DFT, which in a few left the potential's cell as it was.", "In our tests the cohesive energies of 22 transition metals missed by 0.4 eV per atom on average, and a compound carries its elements' errors in proportion.", "The states at the Fermi level are averaged over about 0.1 eV.", "A label such as Ta1 counts that element's sites, in the structure's order.", "The formation energy is relative to bcc Ta, antiferromagnetic δ-Mn (lower in r²SCAN than its usual form) and ferromagnetic bcc Fe.", "Our list of phases has no other structure of this formula, so none was compared.", "r²SCAN puts the magnetic metals Cr, Fe and Co too low in energy beside many of their compounds, so one that has been made can seem unstable, most of all where that element is among its competing phases. In our tests, the formation energies of CoSb, Co₂P, Zr₂Co, HfCo₂, FeGe, FeSi and Cr₃Si lay about 0.1 to 0.2 eV per atom above measured ones, but those of Pt's alloys with Cr or Fe (CrPt₃, FePt, FePt₃ and Fe₃Pt) lay about as far below.", "r²SCAN can give a metal moments that are too large, or that the real one lacks, and can choose the wrong order."], "caution": "Some of these results are doubtful; see the notes after them.", "structure": {"cell": {"a": 3.049, "c": 15.209}, "sites": [["Ta", "1a", 0, 0, 0], ["Ta", "2g", 0, 0, 0.1999], ["Ta", "2g", 0, 0, 0.3995], ["Mn", "2h", 0.5, 0.5, 0.1001], ["Mn", "2h", 0.5, 0.5, 0.3003], ["Fe", "1d", 0.5, 0.5, 0.5]], "relaxed_in": "r²SCAN", "before_relaxation": {"source": "a calculated one from the Alexandria database", "space_group": "P4/mmm", "cell": {"a": 3.064, "c": 15.257}, "sites": [["Ta", "1a", 0, 0, 0], ["Ta", "2g", 0, 0, 0.2], ["Ta", "2g", 0, 0, 0.3997], ["Mn", "2h", 0.5, 0.5, 0.1003], ["Mn", "2h", 0.5, 0.5, 0.301], ["Fe", "1d", 0.5, 0.5, 0.5]]}}, "values": {"formation_energy_eV_per_atom": -0.107, "energy_above_hull_meV_per_atom": 16, "cohesive_energy_eV_per_atom": 5.84, "band_gap_eV": 0.0, "states_at_fermi_level_per_eV_per_atom": 0.41, "unenhanced_sommerfeld_coefficient_mJ_per_K2_per_mol_of_atoms": 0.96, "density_g_per_cm3": 13.86, "volume_Å3_per_atom": 14.14, "magnetic_order": "ferromagnetic", "kind_of_order_is_decided_in_this_method": false, "net_moment_μB_per_formula_unit": 0.76, "formation_energy_with_spin_orbit_eV_per_atom": -0.121, "band_gap_with_spin_orbit_eV": 0.0, "states_at_fermi_level_with_spin_orbit_per_eV_per_atom": 0.43, "dimensions_of_bonding": 3, "is_polar": false, "nearest_neighbours_Å": {"Ta–Mn": 2.63, "Ta–Fe": 2.64}, "neighbours": {"Ta1": "8 Mn at 2.64 Å and 6 Ta (2 at 3.04 and 4 at 3.05 Å)", "Ta2": "8 Mn at 2.64 Å and 6 Ta (2 at 3.04 and 4 at 3.05 Å)", "Ta3": "4 Mn at 2.63 Å, 4 Fe at 2.64 Å and 6 Ta (1 at 3.04, 4 at 3.05 and 1 at 3.06 Å)", "Mn1": "8 Ta at 2.64 Å and 6 Mn (1 at 3.04 and 5 at 3.05 Å)", "Mn2": "8 Ta (4 at 2.63 and 4 at 2.64 Å), 1 Fe at 3.04 Å and 5 Mn at 3.05 Å", "Fe": "8 Ta at 2.64 Å, 2 Mn at 3.04 Å and 4 Fe at 3.05 Å"}, "lowest_mixture_of_other_formulas": [{"formula": "TaMn", "space_group": "Pm-3m", "share_of_atoms": 0.8, "formation_energy_eV_per_atom": -0.131, "structure_is_by_analogy": true}, {"formula": "Ta7Fe6", "space_group": "R-3m", "share_of_atoms": 0.1, "formation_energy_eV_per_atom": -0.089, "structure_is_from": "the Materials Project"}, {"formula": "Ta6Fe7", "space_group": "R-3m", "share_of_atoms": 0.1, "formation_energy_eV_per_atom": -0.094, "structure_is_from": "the Materials Project"}], "energy_above_that_mixture_meV_per_atom": 16}, "notes_on_the_results": {"notes": ["The relaxed crystal is itself among the listed phases, one from Alexandria.", "The magnetic order is undecided, since the lowest states are too close to rank with confidence."]}, "run_times": {"relaxation_and_ground_state": ["The learned potential PET-OMat, first guess at the structure, which DFT may not use (10 atoms): 10 s on 4 vCPUs (AMD EPYC).", "Our DFT code, r²SCAN single point, 10 runs (10 atoms): from 9 s (64 k-points, spin-polarised) to 34 s (256 k-points, spin-polarised, light settings) on 4 vCPUs (AMD EPYC), summing to 3.5 min.", "Our DFT code, r²SCAN single point, 14 runs (spin-polarised): from 11 s (20 atoms, 128 k-points, light settings) to 57 s (40 atoms, 64 k-points, light settings) on 16 vCPUs (AMD EPYC), summing to 5.4 min.", "Our DFT code, r²SCAN relaxation, 3 runs (10 atoms, spin-polarised): from 16 s (288 k-points, 5 steps) to 29 s (256 k-points, 8 steps) on 16 vCPUs (AMD EPYC), summing to 66 s.", "Our DFT code, r²SCAN single point (10 atoms, 256 k-points, spin-polarised, light settings): 59 s on 4 vCPUs (AMD EPYC).", "Our DFT code, r²SCAN single point with band energies (10 atoms, 676 k-points, bands at 162 k-points, spin-polarised): 25 s on 16 vCPUs (AMD EPYC).", "Our DFT code, r²SCAN single point with density of states (10 atoms, 162 k-points, 1,296-point k-mesh for the density of states, spin-polarised): 16 s on 16 vCPUs (AMD EPYC).", "Our DFT code, r²SCAN+SOC single point with density of states (10 atoms, 162 k-points, 1,296-point k-mesh for the density of states): 37 s on 16 vCPUs (AMD EPYC).", "Together these used 2.4 vCPU-hours."]}}